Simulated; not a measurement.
{"formula": "Cd4Te3Se", "space_group": "Pmm2", "property": "doping limits", "method": {"name": "r²SCAN+rVV10 supercells of the charged native defects, at one k-point, corrected for their size, and set against HSE06's band edges", "program": "VASP 6.6.1, with our DFT code for the band edges and the permittivity, and pydefect 0.10.1 for the correction", "known_error": "Where two crystals' limits differed by 0.75 eV or more, the one with the lower value had reached the higher measured carrier density in 26 of 26 p-type pairs, mostly against three oxides, and 36 of 47 n-type ones, and in wide gaps the limits can be too hopeful by 0.7 eV or more."}, "notes": ["The limits are from vacancies of Cd, Te and Se; interstitial Cd, Te and Se; the antisites Se on Cd, Te on Cd, Cd on Se and Cd on Te. Net charges are in brackets, with any spin. With its electrons paired, each is taken at its usual charges, or, if it has none, at growing charges of both signs, up to one that is too great for it, and beyond 4 only as far as its ions' full charges lead. Unpaired electrons are tried where one of those states has a level for them. A listed state needn't be the defect's stable one anywhere in the gap, and at a high charge may include carriers that the host traps beside it. The supercell has 48 atoms, and its images lie 11.1 Å apart. There, at one mean-value k-point, away from Γ, VASP relaxed 69 defect structures with PBEsol, and then, with r²SCAN+rVV10, each defect's best at each charge that it held. A relaxation stops, often at its first step in the second functional, once it is predicted to gain under 4 meV more in the first or 8 meV in the second, and that gain is counted. One that runs out of steps may have up to 50 meV left. The size correction (after Kumagai and Oba) uses a static permittivity of 10.4 to 10.5 by axis.", "A limit is the Fermi level at which the first of these native defects costs nothing, and says nothing of whether a dopant dissolves or is shallow.", "The remaining notes are on the crystal's structure and ground state.", "Without spin–orbit coupling, a narrow gap in r²SCAN+rVV10 of a compound of Sb, Te, Hg or Tl can be too wide as well as too narrow.", "With spin–orbit coupling a gap in r²SCAN+rVV10 is usually too narrow, so it needn't be nearer the real one than the gap without."], "caution": "Some of these results are doubtful; see the notes after them.", "structure": {"cell": {"a": 4.538, "b": 9.084, "c": 6.394}, "sites": [["Cd", "1a", 0, 0, 0], ["Cd", "1b", 0, 0.5, 0.0353], ["Cd", "2h", 0.5, 0.2618, 0.5], ["Te", "1c", 0.5, 0, 0.2603], ["Te", "2g", 0, 0.2581, 0.7595], ["Se", "1d", 0.5, 0.5, 0.2581]], "relaxed_in": "r²SCAN+rVV10", "starting_structure": "a calculated one from the Materials Project"}, "values": {"host_band_gap_eV": 1.39, "p_type_limit_above_valence_band_eV": -0.23, "n_type_limit_below_conduction_band_eV": -0.48, "growth_for_these_limits": "the best for each doping"}, "ground_state": {"method": "r²SCAN+rVV10", "program": "our DFT code", "energy_above_hull_meV_per_atom": 8, "magnetic_order": "none"}, "notes_on_the_results": {"notes": ["Aligned by the mean electrostatic potential, HSE06's valence-band top lies 0.22 eV below r²SCAN+rVV10's, and its conduction-band bottom 0.20 eV above r²SCAN+rVV10's, whose gap is 0.97 eV with the supercell's settings. These values leave out spin–orbit coupling, which narrows the ground state's gap by 0.21 eV. The chemical potentials are bounded by the crystal's competing phases, calculated in our DFT code with r²SCAN+rVV10 at 0 K. Any lower form of its own formula is ignored. These energies put the crystal 8 meV per atom above its competing phases of other formulas, which is within the functional's error, so it is taken as level with them, which narrows the chemical potentials' range or fixes them.", "p-type limit: −0.23 eV, counted from the valence-band top into the gap, and so inside the band. Only with the Fermi level there would interstitial Cd (2+) cost nothing. By HSE06's edges that is too near the edge to tell whether p-type doping is hindered. This is with chemical potentials, counted from the elements at 0 K, of −1.03 eV for Cd, 0.00 eV for Te and −0.42 eV for Se, in equilibrium with elemental Te, solid CdSe from the Materials Project and solid CdTe from the Materials Project.", "In that growth, with the Fermi level at the valence-band top, the formation energies, in the order in which the donors would pin it, are 0.46 eV for interstitial Cd (2+), 0.76 eV for Te on Cd (2+), 1.13 eV for the Te vacancy (2+), 1.15 eV for the Se vacancy (2+), 1.44 eV for Se on Cd (2+), 3.09 eV for Cd on Te (4+), 3.10 eV for Cd on Se (4+), 0.89 eV for Te on Cd (+, spin 1/2), 2.80 eV for Cd on Se (3+, spin 1/2), 2.86 eV for Cd on Te (3+, spin 1/2), 2.28 eV for Cd on Se (2+), 2.30 eV for Cd on Te (2+), 1.50 eV for Se on Cd (+, spin 1/2), 1.82 eV for interstitial Cd (+, spin 1/2), 3.13 eV for Cd on Se (+, spin 1/2) and 3.29 eV for Cd on Te (+, spin 1/2). Where a defect costs more at a greater charge, by these energies it never takes that charge with the Fermi level in the gap. Interstitial Cd (2+) has 4 Te at 2.85 Å and 6 Cd at 3.22 to 3.42 Å.", "n-type limit: −0.48 eV, counted from the conduction-band bottom into the gap, and so inside the band. Only with the Fermi level there would the Cd vacancy (2−) cost nothing. This is with chemical potentials, counted from the elements at 0 K, of 0.00 eV for Cd, −1.03 eV for Te and −1.45 eV for Se, in equilibrium with elemental Cd, solid CdSe from the Materials Project and solid CdTe from the Materials Project.", "In that growth, with the Fermi level at the conduction-band bottom, the formation energies, in the order in which the acceptors would pin it, are 0.96 eV for the Cd vacancy (2−), 1.58 eV for the Se vacancy (2−), 1.60 eV for the Te vacancy (2−), 2.61 eV for Cd on Se (2−), 2.66 eV for Cd on Te (2−), 5.52 eV for Cd on Te (4−), 1.48 eV for the Se vacancy (−, spin 1/2), 3.21 eV for interstitial Se (2−), 1.61 eV for the Te vacancy (−, spin 1/2), 1.97 eV for the Cd vacancy (−, spin 1/2), 4.24 eV for interstitial Te (2−), 2.23 eV for Cd on Se (−, spin 1/2), 2.24 eV for Cd on Te (−, spin 1/2), 3.31 eV for interstitial Se (−, spin 1/2) and 3.66 eV for interstitial Te (−, spin 1/2). Where a defect costs more at a greater charge, by these energies it never takes that charge with the Fermi level in the gap. Around the Cd vacancy (2−), its 4 nearest Te (at first 2.81 Å away) move about 0.3 Å inwards.", "Se on Cd (4+), Se on Cd (3+), Te on Cd (4+) and Te on Cd (3+) are left out, since each doesn't hold that charge here, and takes electrons from the valence band or from distant atoms. Cd on Se (4−), Cd on Se (3−) and Cd on Te (3−) are left out, since each doesn't hold that charge here, and gives electrons to the conduction band or to distant atoms. Whether a defect holds a charge was tested only in PBEsol or r²SCAN, so a state that is left out might be held with the Fermi level between r²SCAN's band edge and HSE06's. Both limits lie beyond r²SCAN's own band edges, so such a state could pin the Fermi level sooner. A hole or an electron in a wide orbital that is made of a band's own states is taken to move with that band's edge from r²SCAN to HSE06. The formation energies above include that change, which is 0.22 eV for the Cd vacancy (−, spin 1/2), 0.20 eV for Cd on Se (−, spin 1/2) and 0.41 eV for Cd on Te (4−)."]}, "run_times": {"this_property": ["Our DFT code, r²SCAN single point, 2 runs (8 atoms): 12 s (36 k-points) and 19 s (140 k-points) on 4 vCPUs.", "Our DFT code, r²SCAN single point with band energies, 3 runs (8 atoms): from 8 s (36 k-points, bands at 4 k-points) to 22 s (36 k-points, bands at 78 k-points) on 4 vCPUs, summing to 50 s.", "Our DFT code, HSE06 single point with band energies (8 atoms, 72 k-points, bands at 1 k-point): 98 s on 16 vCPUs (AMD EPYC).", "Our DFT code, r²SCAN DFPT Γ-point phonons, permittivity and Born charges with their ground state (8 atoms, 96 k-points, 350-point k-mesh for the density and further k-points of its own for the field's response): 18 min on 4 vCPUs (Intel Xeon 6975P-C).", "pydefect, finite-size charge corrections, 100 runs: 1 to 4 s each on 4 vCPUs (AMD EPYC), summing to 4.5 min.", "Its runs, timed or not, include those on the perfect crystal, and any on an element, but not those behind its hull of competing phases."]}}